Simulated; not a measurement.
{"formula": "SrCo2Ga2B", "space_group": "P4/mmm", "property": "orbital make-up of the electronic states", "method": {"name": "r²SCAN, with Löwdin's projections of the states", "program": "our DFT code", "known_error": "In our tests on 61 crystals, our DFT code and VASP agreed within 0.05 eV on a centre and 1 point on a share nine times in ten, but another choice of orbitals often changes a share by 10 to 60% of itself, and typically moves a centre by 0.1 eV, or by 0.3 for an early metal's d and 0.7 for a metal's p."}, "notes": ["Our DFT code projects the states on free atoms' orbitals, made orthogonal by Löwdin's method, and our own script averages over energy, so counts and shares are approximate.", "A shell's centre is the mean energy of the middle 80% of its filled states, over all its element's atoms, and its marks are the means around their 10% and 90% points. Its count includes its share of the bonds, so a formally empty shell has one too.", "Energies are from the Fermi level, and states are counted down to −12 eV, or −17 for Ga 4s, Ga 4p and B 2p. A shell may have gaps between its marks, so its centre is a mean and needn't be a level. Weight in a distant band can pull a mark far out, and the centre too.", "Densities of states are of both spins, and are converged to about 5%, except beside narrow peaks and in dips. Those at the Fermi level are averaged over about 0.1 eV, so beside a steep edge they take in its tail.", "The rest of the states lies in shells that aren't named, such as most elements' outer s, or in no orbital, as between the atoms. Most metals' empty p shells aren't projected on, so their neighbours' counts and shares take in part of that weight.", "The empty d shell of Sr is projected on for the shares, and not for the counts.", "The d shell of Sr is wide enough to take in part of the neighbours' states, so its weight at the Fermi level can be too high.", "The remaining notes are on the crystal's structure and ground state.", "r²SCAN puts the magnetic metals Cr, Fe and Co too low in energy beside many of their compounds, so one that has been made can seem unstable, most of all where that element is among its competing phases.", "r²SCAN can give a metal moments that are too large, or that the real one lacks, and can choose the wrong order."], "structure": {"cell": {"a": 3.964, "c": 5.797}, "sites": [["Sr", "1a", 0, 0, 0], ["Co", "2e", 0, 0.5, 0.5], ["Ga", "2h", 0.5, 0.5, 0.2531], ["B", "1b", 0, 0, 0.5]], "relaxed_in": "r²SCAN", "starting_structure": "a calculated one from the Alexandria database"}, "values": {"filled_shells": {"Co 3d": {"electrons_per_atom": 7.9, "centre_eV": -1.93, "lower_mark_eV": -4.0, "upper_mark_eV": -0.5}, "Ga 4s": {"electrons_per_atom": 1.3, "centre_eV": -6.35, "lower_mark_eV": -8.9, "upper_mark_eV": -3.2}, "Ga 4p": {"electrons_per_atom": 2.4, "centre_eV": -2.59, "lower_mark_eV": -6.9, "upper_mark_eV": -0.5}, "B 2p": {"electrons_per_atom": 2.5, "centre_eV": -3.4, "lower_mark_eV": -6.2, "upper_mark_eV": -1.4}}, "states_at_the_fermi_level_per_eV_per_atom": 0.33, "mean_states_per_eV_per_atom_in_ranges_from_the_fermi_level": {"−1.5 to 0 eV": 0.87, "−0.3 to 0 eV": 0.59, "0 to 0.3 eV": 0.24, "0 to 1.5 eV": 0.38}, "shares_at_the_fermi_level_percent": {"Co 3d": 54, "Ga 4p": 22, "Sr 4d": 9, "B 2p": 7, "Ga 4s": 2, "the rest": 5}, "states_at_the_fermi_level_per_eV_per_atom_of_its_element": {"Sr 4d": 0.18, "Co 3d": 0.53, "Ga 4s": 0.017, "Ga 4p": 0.22, "B 2p": 0.15}}, "ground_state": {"method": "r²SCAN", "program": "our DFT code", "energy_above_hull_meV_per_atom": 116, "magnetic_order": "antiferromagnetic"}, "notes_on_the_results": {"notes": ["Within 1.5 eV of the Fermi level the density of states, per eV and atom and averaged over about 0.1 eV, is highest (1.15) at −1.05 eV. It stays above half of that from −2.98 to −0.12 eV, which reaches beyond those 1.5 eV. Within 1.5 eV of the Fermi level it is lowest (0.24) at +0.15 eV."]}, "run_times": {"this_property": ["Our DFT code, r²SCAN single point with density of states, 2 runs (12 atoms, 243 k-points, 1,734-point k-mesh for the density of states, spin-polarised): 26 to 31 s each on 16 vCPUs (AMD EPYC).", "Of these, the runs added for the analysis of the shells (methods run: r²SCAN) used 6.9 vCPU-minutes.", "Of these, the runs added for the analysis of the Fermi level (methods run: r²SCAN) used 8.3 vCPU-minutes.", "A calculation may also rest on runs that weren't added for it."]}}